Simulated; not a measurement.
{"step": "Ti(NH2)I4* + H* → Ti(NH2)I3* + HI*", "face": "TiN(100)", "about": "Part of a network of reactions for the thermal atomic layer deposition of TiN on itself. The slab was cut from the crystal at rev-vdW-DF2's lattice (a = 4.230 Å), and is 6.4 Å thick, with its lowest 50% of atoms held and N and Ti outermost. In rev-vdW-DF2 it had the lowest surface energy of 6 endings with the film's own formula, of 6 low-index faces that aren't polar, each in its smallest cell. In rev-vdW-DF2's tests of this slab with Cl, CO and an adatom, a finer k-mesh than the energies' moved an energy of adsorption by up to 0.03 eV (1.4%), a wider cell (where the site was the same) by 0.010 eV (0.5%), and more held layers by 0.12 eV (6.2%), where the percentages are of those energies' mean size. Its low work function can bring the program's warning of density in the vacuum, but 7.5 Å more vacuum moved the energies of NH₃, NH₂ and Br by under 0.001 eV (0.1% of their binding). Vibrations are taken on a rigid slab, so by the reduced mass the stretch of a bond to one of its N, other than H's, can be a quarter or more too low.", "method": "Plane-wave PAW DFT in our DFT code. rev-vdW-DF2 made the structures and vibrations, from starts that learned potentials proposed, and r²SCAN+rVV10, optB88-vdW and RPBE are single points on those structures. optB88-vdW is close kin to rev-vdW-DF2, so their agreement shows little, and RPBE has no dispersion, so it binds large fragments too weakly. A star marks what is adsorbed. Each fragment is alone in its cell on a clean face, where a film that grows is crowded and rough. Energies are electronic, with no zero-point energy unless they say so. The slab is Ti48N48, with its lowest 48 atoms held, in a cell of 1.07 nm² by 25 Å, with a dipole correction. Its k-mesh is 2×2 shifted for structures and 3×3 for energies, which are extrapolated from a Gaussian smearing of 0.2 eV. Each energy had a search for lower electronic states. rev-vdW-DF2's also tested for a magnet, and the other methods have spin only where it found one. Reactants and products are each at their lowest found, and apart, from runs that aren't among those timed here.", "search": "The learned potential PET-MAD began 36 scans and 80 guesses with the bonds half made, and refined the lowest.", "known_errors": ["Against 9 binding energies of H, O and small molecules on Ru, Rh and Ir, derived from measurements, the mean absolute error was 0.33 eV (29% of the mean size) in rev-vdW-DF2, 0.49 (43%) in r²SCAN+rVV10, 0.33 (29%) in optB88-vdW and 0.29 (25%) in RPBE. In rev-vdW-DF2, all of them were too strong. RPBE's error is mostly that of NH₃ and two alkanes, which it binds too weakly or not at all. In rev-vdW-DF2, 7 differences between them of over 0.2 eV (0.61 on average) were 25% off, and 100% had the right sign. So rev-vdW-DF2 missed our pass mark (0.2 eV and 25%, with differences under 50% off and 85% right in sign). Trends between faces are barely tested. No measured case had a halogen, a precursor or a large ligand, or was on Mo or a compound.", "In all 26 whole reactions that were checked against tabulated enthalpies (of metal halides, carbonyls and RuO₄), all four methods put the way from the gaseous precursor to the film too far uphill, by a mean 1.6 to 1.9 eV a molecule (47% to 57% of the mean size). Their spread doesn't show this error, and how it's shared among the steps is unknown.", "A random 162 steps were searched again on PET-MAD alone, about three times as hard and from another seed. In rev-vdW-DF2 its top was over 0.1 eV lower (about 14% of a typical barrier) in 24, and that much higher in 11. Only 10 of the lower ones were converged saddles that lead to the products, and those were at most 0.5 eV lower.", "As a test of the program alone, VASP made r²SCAN+rVV10 single points on the same structures for 1099 steps of smaller fragments without spin. Its barriers differed from our DFT code's by a mean 0.004 eV (0.6% of their mean size), and by at most 0.03."], "outcome": "Its barrier is unknown, which doesn't show that the step is slow. The search with the potential found no path from these reactants to these products.", "reaction_energy_eV": {"rev-vdW-DF2": 0.15, "r²SCAN+rVV10": 0.39, "optB88-vdW": 0.24, "RPBE": 0.2, "range": "0.24 eV, 98% of their mean size (0.24 eV without RPBE)", "signs": "agree"}, "run_times": ["a search for a fragment's poses with the learned potential PET-MAD (104 atoms): 444 s on 16 vCPUs (AMD EPYC).", "a search for a step's saddles with the learned potential PET-MAD (105 atoms): 3,873 s on 16 vCPUs (AMD EPYC)."]}